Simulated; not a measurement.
{"subject": "Si₃Ge with C on 2.08% of the Ge sites (2.5×10²⁰ cm⁻³)", "series": ["Dopants on 2.08% of the Ge sites of Si₃Ge (2.5×10²⁰ cm⁻³)", "C on Ge in Si₃Ge"], "host": {"name": "Si₃Ge", "space_group": "P-4m2", "conventional_vectors_ang": {"a": [0.0, -3.886, 0.0], "b": [3.886, 0.0, 0.0], "c": [0.0, 0.0, 5.493]}, "about": "Its lattice was relaxed beforehand in our DFT code, with r²SCAN. It's an ordered model of an alloy whose real crystals are usually disordered.", "conduction_edge_at": "M", "valence_edge_at": "Γ"}, "cell": {"about": "One neutral dopant in a periodic cell with the undoped lattice, so the dopants form an ordered array, all of them substitutional, with no pairs, clusters or compensating defects. It doesn't show whether so much can be dissolved, or how much of it would be active in a real sample. In particular, one neutral dopant can't form a negative DX centre by taking another's electron.", "formula": "Ge47Si144C", "nearest_dopants_apart_ang": 15.5, "vectors_ang": [[15.542, 0.0, 0.0], [0.0, 15.542, 0.0], [0.0, 0.0, 16.478]]}, "structure": {"method": "r²SCAN in VASP 6.6.1 (our patched build), on a k-mesh of 3×3×3, through Γ, with our own optimiser. PBEsol first relaxed 6 starts with no symmetry in a cell of 64 atoms: the dopant on its site, with its neighbours moved out or in, with a bond broken in either of two ways, and shaken. r²SCAN then relaxed the lowest few there, each with the symmetry that it nearly had, and the best once more with no symmetry and a bond stretched. The lowest, and up to three others that might be lower at this concentration, were then relaxed in this cell. A form with less symmetry is taken only if it's lower by about 0.03 eV. In r²SCAN, a dopant whose valence differs from the replaced atom's began with a moment, and unless one is given lost it, or was lower without it. A hybrid's own relaxation, which wasn't run, might trap a carrier that this leaves free.", "site": "Ge site, beside 4 Si", "point_group": "-42m", "keeps_the_site's_symmetry": true, "dopant's_move_ang": 0.0, "bonds_ang": ["Si 2.020", "Si 2.020", "Si 2.020", "Si 2.020"], "the_replaced_atom's_bonds_ang": ["Si 2.396", "Si 2.396", "Si 2.396", "Si 2.396"], "atoms_near_the_dopant_ang": ["C 0.000 0.000 0.000", "Si 0.000 1.640 1.180", "Si 1.640 0.000 -1.180", "Si 0.000 -1.640 1.180", "Si -1.640 0.000 -1.180", "Si 1.894 1.880 2.660", "Si 1.880 1.894 -2.660", "Si 1.894 -1.880 2.660", "Si 1.880 -1.894 -2.660", "Si -1.894 1.880 2.660", "Si -1.880 1.894 -2.660", "Si -1.894 -1.880 2.660", "Si -1.880 -1.894 -2.660", "Ge 0.000 3.789 -0.002", "Ge 0.000 -3.789 -0.002", "Ge 3.789 0.000 0.002", "Ge -3.789 0.000 0.002"]}, "lattice_strain": {"method": "r²SCAN in VASP 6.6.1 (our patched build): the doped cell's stress, less the undoped cell's and corrected for the plane waves' cutoff and the forces left on its atoms, over the host's stiffness. This is the strain that would free the cell, to first order, averaged over the dopant's orientations. It includes the free carriers' own effect. The bands below are at the undoped lattice, and the gap's further change is the undoped host's under this strain, in r²SCAN.", "known_error": "Against measured lattices, for 17 dopants in Si, Ge, diamond, GaAs, GaSb and two oxides, the median error in the strain over the dopants' density was 0.25 Å³, or 9%, with every sign right, which passed our check. In those oxides, Nb's in SrTiO₃ was 1% too large, and Sn's in In₂O₃ 37% too small. It has no layered host.", "mean_linear_strain_percent": -0.234, "by_axis_percent": {"across c": -0.225, "along c": -0.252}, "linear_strain_over_the_dopants'_density_ang3": -9.3, "gap's_further_change_eV": -0.013}, "bands": {"method": "Each method is a self-consistent run in VASP 6.6.1 (our patched build) on the structure above, with a Gaussian smearing of 0.08 eV and no spin–orbit coupling. Our own script unfolds its orbitals by projecting them on the host's Bloch states. A doped cell's band edge is where most of the weight of the host's edge state has gone, so the dopant's own states may lie in the gap beyond it. Where the dopant splits degenerate states, an edge or valley is the mean of those that fold onto one k-point of the cell. Changes are from the same cell with no dopant, and an edge's own shift is against the mean potential at the cores of the host's atoms beyond the dopant's neighbours. A share on an atom is that of the weight within all the atoms' spheres. Carriers count as free where over half of their orbital (or 35%, if that gives a whole number of them) lies on the host's few states nearest the edge, or nearly all on its nearest dozen, and the edge itself holds some. Two filled orbitals that share one such state evenly count as one. The plane waves reach 430 eV, with the PAW files C_GW, Ge_GW and Si_GW. The array folds host states near the conduction edge onto each other, and the dopant's self-consistent potential mixes them. The scattering potential is the root-mean-square matrix element between those that first become nearly level, about 0.18 eV from the edge and 0.38 Å⁻¹ apart, times the cell's volume. Where a second band is nearly level at the same wavevector, the mean includes the element with it too, which may be zero by symmetry. In the Born approximation the rate of scattering between them goes as its square. It isn't a mobility, and says nothing of scattering between other states. It's left out where the dopant mixes them strongly with further levels.", "known_error": "For 11 isovalent dopants in tetrahedral hosts and In₂O₃, HSE06's change of gap, with the lattice free, always had the measured sign, and a median error of 0.02 eV, or 18% (15 to 34% in the meta-GGAs). It missed our check on the differences between one host's dopants. In our tests on F in ZnO and Al in Si, a cutoff of 620 eV with finer grids moved the meta-GGAs' change of gap, Fermi level and mass by at most 1%. For Al in 54 atoms of Si, a finer k-mesh moved HSE06's by 3%, 1% and under 1%. The array's shape matters. For 147 dopants in two shapes of cell, scaled to one concentration, r²SCAN's change of gap differed by a median of 0.012 eV (28% of it), and for one in ten by over 0.04 eV, or more than its own size.", "r²SCAN, a meta-GGA": {"k_mesh": "3×3×3, through Γ", "spin": "It was run without spin.", "outcome": "It gives no free carriers.", "undoped_gap_eV": 0.553, "gap_change_eV": 0.006, "conduction_edge": {"shift_eV": 0.001, "weight_kept_percent": 98, "on_the_dopant_percent": 0.5}, "valence_edge": {"shift_eV": -0.004, "weight_kept_percent": 98, "on_the_dopant_percent": 0.4}, "gap_between_the_cell's_filled_and_empty_bands_at_the_k_points_run_eV": 0.558, "next_valleys": [{"band": "conduction", "at": "0.33 of the way from Γ to Z", "from_the_edge_when_undoped_eV": 0.189, "change_eV": -0.019}], "conduction_band_at_the_level_that_one_electron_for_each_dopant_would_reach": {"slope_over_the_undoped_band's": 0.99, "at_each_pair_of_k_points": [0.99, 0.99], "with_only_the_seven_nearest_put_down_to_the_array": 0.98, "with_the_array's_own_slowing": 0.98, "weight_kept_percent": 98, "on_the_dopant_percent": 0.8, "mostly_in_its_shell": "s", "on_the_replaced_atom_when_undoped_percent": 0.9}, "scattering_potential_for_electrons_eV_ang3": 97.0}, "TASK, a meta-GGA made for band gaps": {"k_mesh": "3×3×3, through Γ", "spin": "It was run without spin.", "outcome": "It gives no free carriers.", "undoped_gap_eV": 0.756, "gap_change_eV": 0.006, "conduction_edge": {"shift_eV": 0.001, "weight_kept_percent": 98, "on_the_dopant_percent": 0.6}, "valence_edge": {"shift_eV": -0.005, "weight_kept_percent": 98, "on_the_dopant_percent": 0.4}, "gap_between_the_cell's_filled_and_empty_bands_at_the_k_points_run_eV": 0.763, "next_valleys": [{"band": "conduction", "at": "0.33 of the way from Γ to Z", "from_the_edge_when_undoped_eV": 0.254, "change_eV": -0.022}], "conduction_band_at_the_level_that_one_electron_for_each_dopant_would_reach": {"slope_over_the_undoped_band's": 0.98, "at_each_pair_of_k_points": [0.98, 0.98], "with_only_the_seven_nearest_put_down_to_the_array": 0.98, "with_the_array's_own_slowing": 0.98, "weight_kept_percent": 98, "on_the_dopant_percent": 0.8, "mostly_in_its_shell": "s", "on_the_replaced_atom_when_undoped_percent": 0.9}, "scattering_potential_for_electrons_eV_ang3": 130.0}, "LAK, a meta-GGA made for gaps and bonding": {"k_mesh": "3×3×3, through Γ", "spin": "It was run without spin.", "outcome": "It gives no free carriers.", "undoped_gap_eV": 0.929, "gap_change_eV": 0.003, "conduction_edge": {"shift_eV": 0.0, "weight_kept_percent": 98, "on_the_dopant_percent": 0.6}, "valence_edge": {"shift_eV": -0.003, "weight_kept_percent": 98, "on_the_dopant_percent": 0.3}, "gap_between_the_cell's_filled_and_empty_bands_at_the_k_points_run_eV": 0.932, "next_valleys": [{"band": "conduction", "at": "0.33 of the way from Γ to Z", "from_the_edge_when_undoped_eV": 0.156, "change_eV": -0.016}], "conduction_band_at_the_level_that_one_electron_for_each_dopant_would_reach": {"slope_over_the_undoped_band's": 0.98, "at_each_pair_of_k_points": [0.98, 0.98], "with_only_the_seven_nearest_put_down_to_the_array": 0.98, "with_the_array's_own_slowing": 0.98, "weight_kept_percent": 97, "on_the_dopant_percent": 0.9, "mostly_in_its_shell": "s", "on_the_replaced_atom_when_undoped_percent": 0.9}, "scattering_potential_for_electrons_eV_ang3": 94.0}, "no_result": {"HSE06": "It wasn't run in this cell."}, "agreement": "The methods agree on the number of free carriers. At the undoped lattice the gap changes by no more than 0.01 eV in r²SCAN, TASK and LAK."}, "run_times": ["PBEsol relaxation of a doped cell in VASP, 6 runs (64 atoms): 317 to 655 s each on 8 vCPUs (AMD EPYC, Intel Xeon).", "r²SCAN relaxation of a doped cell in VASP (64 atoms): 854 s on 16 vCPUs (AMD EPYC).", "r²SCAN relaxation of a doped cell in VASP, 2 runs (64 to 192 atoms): 1,621 to 2,567 s each on 32 vCPUs (AMD EPYC).", "r²SCAN bands of the doped cell in VASP (192 atoms): 3,073 s on 32 vCPUs (AMD EPYC).", "r²SCAN bands of the undoped cell in VASP (192 atoms): 2,790 s on 32 vCPUs (AMD EPYC).", "TASK bands of the doped cell in VASP (192 atoms): 2,243 s on 32 vCPUs (Intel Xeon).", "TASK bands of the undoped cell in VASP (192 atoms): 2,648 s on 32 vCPUs (AMD EPYC).", "LAK bands of the doped cell in VASP (192 atoms): 2,298 s on 32 vCPUs (Intel Xeon).", "LAK bands of the undoped cell in VASP (192 atoms): 2,433 s on 32 vCPUs (AMD EPYC).", "r²SCAN stress of the doped cell in VASP (192 atoms): 8,374 s on 32 vCPUs (Intel Xeon).", "r²SCAN stress of the undoped cell in VASP (192 atoms): 3,277 s on 32 vCPUs (AMD EPYC)."]}